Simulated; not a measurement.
{"formula": "Zr6RuIn", "space_group": "R-3", "property": "optical response and colour of a metal", "method": {"name": "r²SCAN", "program": "dft", "known_error": "In our tests on 21 metals, its reflectance near 633 nm missed the measured one by 4 percentage points in the median, but by 19 to 28 in copper, TiN and AuAl₂, and in an earlier test by 38 in VN."}, "notes": ["The spectrum is that of independent particles, without local fields or spin–orbit coupling. The free electrons' damping isn't calculated, but taken as 0.1 eV. The transitions between bands are smeared by 0.1 eV, and their lifetimes, which would smooth peaks and dips, are left out.", "A reflectance is a flat surface's at normal incidence, and the colour is that of its mirror reflection in daylight. They and ε are means over polarisations. The film is free-standing and has that mean ε, and the sunlight is AM1.5G. The sphere is far smaller than the wavelength, and a value for a range is a mean over photon energy.", "The lowest plasmon is taken as the first energy at which ε₁ rises through zero with an ε₂ under 2, or under 5 if that zero is sharp. The strongest peak of energy loss can lie far higher. Over 8 eV ε₁ often grazes zero, so the plasmon can be many eV wide, and another zero could have counted. Its energy hasn't been tested against measurement."], "structure": {"cell": {"a": 8.211, "c": 8.889}, "sites": [["Zr", "18f", 0.0185, 0.2409, 0.2166], ["Ru", "3a", 0, 0, 0], ["In", "3b", 0, 0, 0.5]], "relaxed_in": "r²SCAN", "starting_structure": "a calculated one from the Alexandria database"}, "values": {"unscreened_plasma_energy_of_free_electrons_eV": 3.0, "least_unscreened_plasma_energy_over_polarisations_eV": 2.57, "polarisation_of_plasmon_and_onset": "across c", "lowest_plasmon_eV": 15.39, "interband_onset_eV": null, "reflectance_percent": {"450 nm": 53, "550 nm": 57, "633 nm": 58, "650 nm": 58}, "permittivity_at_633_nm": {"ε1": -0.96, "ε2": 25}, "interband_ε2": {"0.5 eV": 77, "0.75 eV": 65, "1 eV": 50, "1.25 eV": 34, "1.5 eV": 28, "2 eV": 24, "3 eV": 16, "5 eV": 9.2}, "plasmonic_quality_−ε1/ε2_at_633_nm": 0.04, "colour_CIELAB": {"L*": 80, "a*": 0, "b*": 3, "C*": 3}, "sunlight_absorbed_by_an_opaque_piece_percent": 39, "daylight_through_a_10_nm_film_percent": 20, "width_of_hyperbolic_range_eV": 0.0, "absorption_of_a_small_sphere_in_water_um2_per_um3": {"400 to 700 nm": 14, "700 to 1350 nm": 4.4}, "mean_interband_ε2_from_800_to_2500_nm": 49}, "ground_state": {"method": "r²SCAN", "program": "dft", "energy_above_hull_meV_per_atom": 80, "magnetic_order": "none"}, "notes_on_the_results": {"notes": ["The free electrons' plasma energy is 3.00 eV (3.2 across c and 2.6 along c). The plasmon is given for light polarised across c, where the crystal conducts best. With the transitions between bands, the lowest plasmon lies at 15.39 eV, where that polarisation's ε₁ rises through zero and ε₂, with the free electrons' part, is 0.62.", "For light polarised across c, the ε₂ of the transitions between bands is already over 1 at 0.3 eV, the lowest energy that is looked at, so no onset is given. A clear window, in which it stays under 1 just above the plasmon, is looked for only where the plasmon lies under 5 eV.", "At 633 nm, by axis, ε is −3.3 + 25i across c and 3.6 + 25i along c. Depending on the polarisation, it reflects 59% across c and 55% along c, a contrast of 5 points by the unrounded values.", "The absorption of a small sphere of it in water has no strong, clear peak between 0.5 and 5 eV, but rises to 59 μm² per μm³ by 5 eV. The sphere's plasmon needs ε₁ near −3.5 and a small ε₂.", "From 1.39 eV to 2.34 eV, ε₁ is negative for one polarisation and positive for another, and that is the widest of several such stretches. But to count as hyperbolic it has to be larger in size than ε₂ in both, and no such range is 0.05 eV wide. Within that stretch it comes nearest at 1.99 eV, where ε is −3.4 + 24i across c and 3.5 + 25i along c."]}, "run_times": {"this_property": ["r²SCAN single point with independent-particle optics (8 atoms, 324 k-points, 162-point k-mesh for the optics, 137 bands, k·p interpolation between the k-points): 76 s on 4 vCPUs (AMD EPYC)."]}}